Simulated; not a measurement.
{"formula": "Sc5Bi2", "space_group": "Cmcm", "property": "plasma frequency and Fermi velocity", "method": {"name": "r²SCAN", "program": "The DFT code and BoltzTraP2 26.3.1", "known_error": "In our tests on 28 metals, its plasma frequencies missed the measured ones by 13% in the median and were mostly too high, most of all in the magnets Fe and FeSn, at 1.7 and 2.6 times the measured."}, "notes": ["BoltzTraP2 interpolated the bands from 818 irreducible k-points. The sums over the Fermi surface are at 300 K, without spin–orbit coupling. The plasma frequency is Drude's, unscreened. All electrons are taken to have one mean free path λ, which isn't calculated. Correlations that make electrons heavier are left out.", "These are the figures of the magnetic order that is given, and can change much with that order."], "caution": "The crystal's structure or ground state is in some doubt; see the notes after the results.", "structure": {"cell": {"a": 4.32, "b": 37.02, "c": 4.313}, "sites": [["Sc", "4c", 0, 0.033, 0.25], ["Sc", "4c", 0, 0.25, 0.25], ["Sc", "4c", 0, 0.4664, 0.25], ["Sc", "4c", 0, 0.6081, 0.25], ["Sc", "4c", 0, 0.8229, 0.25], ["Bi", "4c", 0, 0.6889, 0.25], ["Bi", "4c", 0, 0.9045, 0.25]], "relaxed_in": "r²SCAN", "starting_structure": "a calculated one from the Alexandria database"}, "values": {"plasma_frequency_eV": 2.23, "rms_fermi_velocity_1e5_m_per_s": 2.33, "resistivity_times_mean_free_path_1e-16_ohm_m2": 25.1, "lowest_plasma_frequency_eV": 0.79, "highest_plasma_frequency_eV": 2.71, "resistivity_times_mean_free_path_along_best_axis_1e-16_ohm_m2": 17.1, "resistivity_times_mean_free_path_along_worst_axis_1e-16_ohm_m2": 167, "spin_polarisation_of_current_percent": 6}, "ground_state": {"method": "r²SCAN", "program": "dft", "energy_above_hull_meV_per_atom": 16, "magnetic_order": "ferrimagnetic", "kind_of_order_is_decided_in_this_method": false}, "notes_on_the_results": {"notes": ["The plasma frequency is 2.71 eV along c, 2.65 along a and 0.79 along b, with a root mean square of 2.23.", "The resistivity times λ is 17.1 × 10⁻¹⁶ Ω m² along c, 18.2 along a and 167 along b, with a harmonic mean of 25.1.", "The mean plasma frequency is 1.63 eV for the majority spin and 1.53 eV for the minority spin, which add in squares. In these sums the two spins have 0.49 and 0.38 states per eV and atom, with root-mean-square velocities of 2.25 and 2.41 × 10⁵ m/s. With one relaxation time, the current's spin polarisation is 6%, in favour of the majority spin.", "The remaining notes are on the crystal's structure and ground state.", "The magnetic order is undecided, since the lowest states are too close to rank with confidence. DFT often gives a metal weak moments that the real one lacks, so this one's may not be real."]}, "run_times": {"this_property": ["r²SCAN single point with band energies, 8 runs (14 atoms, 336 k-points, spin-polarised): from 45 s (bands at 50 k-points) to 2.3 min (bands at 320 k-points) on 16 vCPUs (AMD EPYC), summing to 12 min.", "BoltzTraP2, band interpolation and Boltzmann transport, 4 runs (14 atoms): from 4 s (20 bands, 50 irreducible k-points) to 8 s (21 bands, 818 irreducible k-points) on 4 vCPUs (AMD EPYC), summing to 21 s.", "Together these used 3.1 vCPU-hours."]}}